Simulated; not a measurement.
{"formula": "LiSr2IO6", "space_group": "Fm-3m", "property": "relaxed structure and formation energy", "method": {"name": "r²SCAN", "program": "dft", "known_error": "On oxides and halides in our tests, it missed measured formation enthalpies by 0.07 eV per atom and volumes by 1% on average. Its competing phases and elements may have used any of our builds. Put on one zero, their energies agreed within 0.13 meV per atom in nine of ten, but about one magnetic run in fifty ended in another state."}, "notes": ["A learned potential took the relaxation's first steps, and DFT finished it. No distortion of lower symmetry was looked for, except any that an order of spins or orbitals brings, so the crystal may be unstable against one.", "The values with spin–orbit coupling rest on a further run, with no atom moved. All the others leave it out.", "The hull is built from a list of measured and predicted phases of these elements, in the same method. Most of those were relaxed by a learned potential and then loosely by DFT, which in a few left the potential's cell as it was.", "The formation energy is relative to bcc Li, fcc Sr (ferromagnetic in r²SCAN, unlike the real metal; the moments lower that metal by about 8 meV per Sr atom), solid I₂ and O₂ molecules.", "The gap in r²SCAN is typically 20 to 30% too narrow, by our tests."], "caution": "Some of these results are doubtful; see the notes after them.", "structure": {"cell": {"a": 7.902}, "sites": [["Li", "4a", 0, 0, 0], ["Sr", "8c", 0.25, 0.25, 0.25], ["I", "4b", 0.5, 0.5, 0.5], ["O", "24e", 0.2631, 0, 0]], "relaxed_in": "r²SCAN", "before_relaxation": {"source": "a calculated one from the Alexandria database", "space_group": "Fm-3m", "cell": {"a": 8.003}, "sites": [["Li", "4a", 0, 0, 0], ["Sr", "8c", 0.25, 0.25, 0.25], ["I", "4b", 0.5, 0.5, 0.5], ["O", "24e", 0.2632, 0, 0]]}}, "values": {"formation_energy_eV_per_atom": -2.024, "energy_above_hull_meV_per_atom": 0, "cohesive_energy_eV_per_atom": 4.37, "band_gap_eV": 3.35, "gap_is_direct": true, "least_direct_gap_eV": 3.35, "density_g_per_cm3": 5.45, "volume_Å3_per_atom": 12.33, "magnetic_order": "none", "formation_energy_with_spin_orbit_eV_per_atom": -2.015, "band_gap_with_spin_orbit_eV": 3.35, "least_direct_gap_with_spin_orbit_eV": 3.35, "dimensions_of_bonding": 3, "is_polar": false, "nearest_neighbours_Å": {"I–O": 1.87, "Li–O": 2.08, "Sr–O": 2.8}, "neighbours": {"Li": "6 O at 2.08 Å [LiO₆ octahedron]", "Sr": "12 O at 2.80 Å [SrO₁₂ cuboctahedron]", "I": "6 O at 1.87 Å [IO₆ octahedron]", "O": "1 I at 1.87 Å, 1 Li at 2.08 Å and 4 Sr at 2.80 Å"}, "shortest_distances_of_other_pairs_Å": {"Li–Sr": 3.42, "Sr–Sr": 3.95}, "lowest_mixture_of_other_formulas": [{"formula": "Sr5I2O12", "space_group": "Pnma", "share_of_atoms": 0.76, "formation_energy_eV_per_atom": -2.079, "structure_is_by_analogy": true}, {"formula": "Li5IO6", "space_group": "P3_112", "share_of_atoms": 0.24, "formation_energy_eV_per_atom": -1.684, "structure_is_from": "the Materials Project"}], "energy_above_that_mixture_meV_per_atom": -40}, "notes_on_the_results": {"notes": ["Through its 6 O, Li shares faces with 8 Sr, and corners with 6 I. Through its 12 O, Sr shares faces with 4 Li, 6 Sr and 4 I, and corners with 12 Sr. Through its 6 O, I shares faces with 8 Sr, and corners with 6 Li.", "Another structure of this formula, one from OQMD in space group P-1, lies 3 meV per atom below the crystal, which counts as a tie, and has nearly the same volume.", "No moments survive from a start with parallel spins.", "The band gap is direct, at Γ."]}, "run_times": {"relaxation_and_ground_state": ["The learned potential PET-MAD, first guess at the structure, which DFT may not use (10 atoms): 10 s on 4 vCPUs (Intel Xeon).", "r²SCAN single point, 3 runs (10 atoms): from 6 s (4×4×4 k-mesh, spin-polarised) to 13 s (4×4×4 k-mesh) on 4 vCPUs (Intel Xeon), summing to 27 s.", "r²SCAN relaxation (10 atoms, 4×4×4 k-mesh, 5 steps): 21 s on 4 vCPUs (Intel Xeon).", "r²SCAN single point with band energies, 2 runs (10 atoms, 4×4×4 k-mesh): 9 s (bands at 32 k-points) and 13 s (bands at 2 k-points) on 4 vCPUs (Intel Xeon).", "r²SCAN+SOC single point with band energies (10 atoms, 4×4×4 k-mesh, bands at 7 k-points): 27 s on 4 vCPUs (Intel Xeon).", "Together these used 7.1 vCPU-minutes."]}}